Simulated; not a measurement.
{"formula": "IrAuZn2", "space_group": "P4/mmm", "property": "relaxed structure and formation energy", "method": {"name": "r²SCAN", "program": "dft", "known_error": "On alloys and other crystals with few anions or none in our tests, it missed measured formation enthalpies by 0.05 eV per atom and volumes by 1.5% on average. Its competing phases and elements may have used any of our builds. Put on one zero, their energies agreed within 0.13 meV per atom in nine of ten, but about one magnetic run in fifty ended in another state."}, "notes": ["A learned potential took the relaxation's first steps, and DFT finished it. No distortion of lower symmetry was looked for, except any that an order of spins or orbitals brings, so the crystal may be unstable against one.", "The values with spin–orbit coupling rest on a further run, with no atom moved. All the others leave it out.", "The hull is built from a list of measured and predicted phases of these elements, in the same method. Most of those were relaxed by a learned potential and then loosely by DFT, which in a few left the potential's cell as it was.", "In our tests the cohesive energies of 22 transition metals missed by 0.4 eV per atom on average, and a compound carries its elements' errors in proportion.", "The states at the Fermi level are averaged over about 0.1 eV.", "The formation energy is relative to fcc Ir, fcc Au and hcp Zn."], "values": {"formation_energy_eV_per_atom": -0.243, "energy_above_hull_meV_per_atom": 3, "cohesive_energy_eV_per_atom": 3.62, "band_gap_eV": 0.0, "states_at_fermi_level_per_eV_per_atom": 0.2, "unenhanced_sommerfeld_coefficient_mJ_per_K2_per_mol_of_atoms": 0.48, "density_g_per_cm3": 14.92, "volume_Å3_per_atom": 14.47, "magnetic_order": "none", "formation_energy_with_spin_orbit_eV_per_atom": -0.237, "band_gap_with_spin_orbit_eV": 0.0, "states_at_fermi_level_with_spin_orbit_per_eV_per_atom": 0.21, "dimensions_of_bonding": 3, "is_polar": false, "nearest_neighbours_Å": {"Ir–Zn": 2.61, "Au–Zn": 2.72}, "neighbours": {"Ir": "8 Zn at 2.61 Å and 2 Au at 2.93 Å", "Au": "8 Zn at 2.72 Å, 2 Ir at 2.93 Å and 4 Au at 3.14 Å", "Zn": "4 Ir at 2.61 Å, 4 Au at 2.72 Å and 6 Zn (1 at 2.73, 1 at 3.13 and 4 at 3.14 Å)"}, "shortest_distances_of_other_pairs_Å": {"Ir–Ir": 3.14}, "lowest_mixture_of_other_formulas": [{"formula": "Ir2AuZn4", "space_group": "Cmmm", "share_of_atoms": 0.795, "formation_energy_eV_per_atom": -0.275, "structure_is_by_analogy": true}, {"formula": "Au3Zn", "space_group": "Cmce", "share_of_atoms": 0.182, "formation_energy_eV_per_atom": -0.149, "structure_is_from": "the Materials Project"}, {"formula": "Ir", "share_of_atoms": 0.023}], "energy_above_that_mixture_meV_per_atom": 3}, "structure": {"cell": {"a": 3.143, "c": 5.858}, "sites": [["Ir", "1a", 0, 0, 0], ["Au", "1b", 0, 0, 0.5], ["Zn", "2h", 0.5, 0.5, 0.2332]], "relaxed_in": "r²SCAN", "before_relaxation": {"source": "a calculated one from the Alexandria database", "space_group": "Pmmm", "cell": {"a": 3.1, "b": 3.285, "c": 5.901}, "sites": [["Ir", "1a", 0, 0, 0], ["Au", "1c", 0, 0, 0.5], ["Zn", "2t", 0.5, 0.5, 0.2315]]}}, "notes_on_the_results": {"notes": ["The crystal's relaxation began in space group Pmmm with 4 atoms in the primitive cell, and ended within 0.03 Å of the higher symmetry of space group P4/mmm.", "Another structure of this formula, one from Alexandria in space group P4/mmm too, lies 4 meV per atom above the crystal, which counts as a tie, and has nearly the same volume.", "No lower state came from starting with parallel spins."]}, "run_times": {"relaxation_and_ground_state": ["The learned potential PET-MAD, first guess at the structure, which DFT may not use (4 atoms): 13 s on 4 vCPUs (AMD EPYC).", "r²SCAN single point, 4 runs (4 atoms): from 6 s (540 k-points, light settings) to 16 s (540 k-points, spin-polarised, light settings) on 4 vCPUs, summing to 39 s.", "r²SCAN relaxation (4 atoms, 630 k-points, 8 steps): 14 s on 4 vCPUs (AMD EPYC).", "r²SCAN relaxation (4 atoms, 3,600 k-points, 7 steps): 11 s on 16 vCPUs (AMD EPYC).", "r²SCAN single point with band energies (4 atoms, 810 k-points, bands at 337 k-points): 15 s on 4 vCPUs (Intel Xeon).", "r²SCAN single point with density of states (4 atoms, 2,744 k-points): 19 s on 4 vCPUs (Intel Xeon).", "r²SCAN+SOC single point with density of states (4 atoms, 2,744 k-points): 36 s on 16 vCPUs (Intel Xeon).", "Together these used 19 vCPU-minutes."]}}